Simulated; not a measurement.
{"formula": "Au8GaSb2", "space_group": "C2/m", "property": "plasma frequency and Fermi velocity", "method": {"name": "r²SCAN", "program": "The DFT code and BoltzTraP2 26.3.1", "known_error": "In our tests on 28 metals, its plasma frequencies missed the measured ones by 13% in the median and were mostly too high, most of all in the magnets Fe and FeSn, at 1.7 and 2.6 times the measured."}, "notes": ["BoltzTraP2 interpolated the bands from 5381 irreducible k-points. The sums over the Fermi surface are at 300 K, without spin–orbit coupling. The plasma frequency is Drude's, unscreened. All electrons are taken to have one mean free path λ, which isn't calculated. Correlations that make electrons heavier are left out."], "values": {"plasma_frequency_eV": 4.92, "rms_fermi_velocity_1e5_m_per_s": 7.24, "resistivity_times_mean_free_path_1e-16_ohm_m2": 15.6, "lowest_plasma_frequency_eV": 4.37, "highest_plasma_frequency_eV": 5.23, "resistivity_times_mean_free_path_along_best_axis_1e-16_ohm_m2": 13.5, "resistivity_times_mean_free_path_along_worst_axis_1e-16_ohm_m2": 18.8}, "structure": {"cell": {"a": 18.418, "b": 3.739, "c": 6.653, "beta": 95.6}, "sites": [["Au", "4i", 0.0768, 0, 0.4583], ["Au", "4i", 0.1798, 0, 0.1772], ["Au", "4i", 0.3076, 0, 0.5058], ["Au", "4i", 0.4811, 0, 0.2588], ["Ga", "2a", 0, 0, 0], ["Sb", "4i", 0.3376, 0, 0.1116]], "relaxed_in": "r²SCAN", "starting_structure": "a calculated one from the Alexandria database"}, "ground_state": {"method": "r²SCAN", "program": "dft", "energy_above_hull_meV_per_atom": 69, "magnetic_order": "none"}, "notes_on_the_results": {"notes": ["The plasma frequency is 5.23 eV at 13° from c, 5.13 along b and 4.37 at 13° from the normal to the bc plane, with a root mean square of 4.92. On their own k-mesh, these sums have 0.37 states per eV and atom at the Fermi level.", "The resistivity times λ is 13.5 × 10⁻¹⁶ Ω m² at 16° from c, 15.3 along b and 18.8 at 16° from the normal to the bc plane, with a harmonic mean of 15.6."]}, "run_times": {"this_property": ["r²SCAN single point with band energies, 16 runs (11 atoms, 225 k-points): from 19 s (bands at 104 k-points) to 64 s (bands at 636 k-points) on 16 vCPUs, summing to 12 min.", "BoltzTraP2, band interpolation and Boltzmann transport, 4 runs (11 atoms, 6 bands): from 7 s (104 irreducible k-points) to 29 s (1,908 irreducible k-points) on 4 vCPUs (AMD EPYC), summing to 56 s.", "BoltzTraP2, band interpolation and Boltzmann transport (11 atoms, 6 bands, 5,381 irreducible k-points): 75 s on 32 vCPUs (AMD EPYC).", "Together these used 4.0 vCPU-hours."]}}